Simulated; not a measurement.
{"formula": "Mg2RuSn", "space_group": "P6_3/mmc", "property": "plasma frequency and Fermi velocity", "method": {"name": "r²SCAN", "program": "The DFT code and BoltzTraP2 26.3.1", "known_error": "In our tests on 28 metals, its plasma frequencies missed the measured ones by 13% in the median and were mostly too high, most of all in the magnets Fe and FeSn, at 1.7 and 2.6 times the measured."}, "notes": ["BoltzTraP2 interpolated the bands from 4800 irreducible k-points. The sums over the Fermi surface are at 300 K, without spin–orbit coupling. The plasma frequency is Drude's, unscreened. All electrons are taken to have one mean free path λ, which isn't calculated. Correlations that make electrons heavier are left out."], "structure": {"cell": {"a": 4.543, "c": 8.645}, "sites": [["Mg", "4f", "1/3", "2/3", 0.5761], ["Ru", "2c", "1/3", "2/3", 0.25], ["Sn", "2b", 0, 0, 0.25]], "relaxed_in": "r²SCAN", "starting_structure": "a calculated one from the Alexandria database"}, "values": {"plasma_frequency_eV": 4.54, "rms_fermi_velocity_1e5_m_per_s": 5.21, "resistivity_times_mean_free_path_1e-16_ohm_m2": 13.3, "lowest_plasma_frequency_eV": 3.44, "highest_plasma_frequency_eV": 5.0, "resistivity_times_mean_free_path_along_best_axis_1e-16_ohm_m2": 12.2, "resistivity_times_mean_free_path_along_worst_axis_1e-16_ohm_m2": 16.6}, "ground_state": {"method": "r²SCAN", "program": "dft", "energy_above_hull_meV_per_atom": 32, "magnetic_order": "none"}, "notes_on_the_results": {"notes": ["The plasma frequency is 5.00 eV in the ab plane and 3.44 along c, with a root mean square of 4.54. On their own k-mesh, these sums have 0.56 states per eV and atom at the Fermi level.", "The resistivity times λ is 12.2 × 10⁻¹⁶ Ω m² in the ab plane and 16.6 along c, with a harmonic mean of 13.3."]}, "run_times": {"this_property": ["r²SCAN single point with band energies, 2 runs (8 atoms, 405 k-points): 11 s (bands at 56 k-points) and 18 s (bands at 135 k-points) on 4 vCPUs (AMD EPYC).", "r²SCAN single point with band energies, 11 runs (8 atoms, 405 k-points): from 9 s (bands at 264 k-points) to 22 s (bands at 1,694 k-points) on 16 vCPUs (AMD EPYC), summing to 2.5 min.", "BoltzTraP2, band interpolation and Boltzmann transport, 5 runs (8 atoms, 5 bands): from 7 s (56 irreducible k-points) to 29 s (1,694 irreducible k-points) on 4 vCPUs (AMD EPYC), summing to 61 s.", "BoltzTraP2, band interpolation and Boltzmann transport (8 atoms, 5 bands, 4,800 irreducible k-points): 2.6 min on 32 vCPUs (AMD EPYC).", "Together these used 2.2 vCPU-hours."]}}